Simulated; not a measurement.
{"formula": "DyOs2", "space_group": "P6_3/mmc", "property": "surface energy and work function", "of": {"face": "(0 0 0 1)", "terminations": ["Os, with Dy at 0.58 Å beneath it as cut", "Dy, with 3 Os at 1.64 Å beneath it as cut"]}, "method": {"name": "r²SCAN on a slab", "program": "our DFT code", "known_error": "In our r²SCAN tests, work functions were 0.2 eV too low on average and up to 0.7 (37 faces of 16 crystals), and five elements' mean surface energies within 21% of measurement; compounds' are untested."}, "notes": ["The surface stress is rough: in our test on one face of a metal, it went from 0.8 to 1.9 N/m with the mesh and the thickness.", "The cut breaks 37.5 Dy–Os (3.09 to 3.17 Å), 12.5 Dy–Dy (3.25 Å) and 12.5 Os–Os (2.72 Å) bonds per nm², for the two new faces together.", "The slab's two sides differ, so its energy and stress are their means, and any pair of numbers is in the order of the terminations.", "The slab is bare and stoichiometric. A learned potential (PET-OMat) chose its cut and starting positions, from which r²SCAN relaxed it, with its middle held. A reconstruction may have been missed, and no other thickness was tried.", "The values leave out spin–orbit coupling.", "The remaining notes are on the crystal's structure and ground state.", "Dy is calculated as trivalent, with its 4f electrons held in the core, so their moment and levels are left out. Its PAW file is pslibrary's, regenerated with an added f projector that was set by agreement with VASP.", "The ground state's values with spin–orbit coupling are our DFT code's without it, plus the changes that VASP finds in r²SCAN, since our DFT code can't add it with our PAW files that hold 4f electrons in the core."], "values": {"mean_surface_energy_J_per_m2": 2.27, "work_function_eV": [3.12, 1.9], "mean_tensile_surface_stress_averaged_over_directions_N_per_m": 0.8, "outer_atoms_move_out_from_slab_middle_A": [{"Os": -0.43}, {"Dy": -0.14}]}, "structure": {"cell": {"a": 5.261, "c": 8.897}, "sites": [["Dy", "4f", "1/3", "2/3", 0.0656], ["Os", "2a", 0, 0, 0], ["Os", "6h", 0.8289, 0.6578, 0.25]], "relaxed_in": "r²SCAN", "starting_structure": "a calculated one from the Materials Project", "slab": {"atoms": 24, "thickness_A": 17.8, "surface_cell": {"a": 5.26, "b": 5.26, "gamma": 120.0}}}, "ground_state": {"method": "r²SCAN", "program": "our DFT code", "energy_above_hull_meV_per_atom": 0, "magnetic_order_without_4f_moments": "none"}, "notes_on_the_results": {"notes": ["Another cut of this face gives 2.22 J/m²."]}, "run_times": {"this_property": ["The learned potential PET-OMat, first guess at the structure, which DFT may not use (12 atoms): 12 s on 4 vCPUs (AMD EPYC).", "The learned potential PET-OMat, screening and relaxations of candidate slabs, 4 runs (at most 112 atoms): from 56 s (1 face) to 3.2 min (12 faces) on 16 vCPUs (AMD EPYC), summing to 7.4 min.", "Our DFT code, r²SCAN relaxation in a fixed cell, 5 runs (cell with vacuum): from 36 s (24 atoms, 49 k-points, 6 steps) to 4.3 min (72 atoms, 16 k-points, 10 steps) on 16 vCPUs, summing to 12 min.", "Our DFT code, r²SCAN single point, 10 runs: from 18 s (12 atoms, 968 k-points) to 2.9 min (72 atoms, 36 k-points, cell with vacuum) on 16 vCPUs, summing to 15 min.", "Together these used 9.3 vCPU-hours.", "These runs were for 5 cuts of its faces together."]}}